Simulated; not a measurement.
{"formula": "BaYAgSe3", "space_group": "Cmcm", "property": "phonon spectrum", "method": {"name": "harmonic phonons by finite displacements in r²SCAN+rVV10", "program": "The DFT code for the forces and phonopy 4.13 for the interpolation, with our own scripts for the force constants and sums", "known_error": "In our tests of r²SCAN on insulators without moments, the highest optical frequency at Γ, without any longitudinal shift, was typically 1.3% from the measured one (91 crystals) and the entropy at 298 K 1.2% (62), with nine in ten within about 6 and 4%, but one soft polar mode was 30% too low."}, "notes": ["The force constants are from frozen waves at 12 distinct wavevectors, on a superlattice that is at least 17 Å across.", "The LO–TO splitting is from Born charges and ε∞ found by perturbation theory with r²SCAN.", "The optical frequencies at Γ are without the shift of the longitudinal modes.", "The sums over the modes are given whether or not the crystal survives to each temperature, and leave out anharmonicity and thermal expansion.", "An instability between the calculated wavevectors could be missed, as could a weak one to a uniform strain.", "The Debye temperature is that of a Debye spectrum with the same mean frequency, and can lie far from the usual one, which rests on the sound waves.", "The dispersion's lines are in the reciprocal axes of the conventional cell, and run from Γ up to the wave that doubles the primitive cell. A point with * is interpolated, which is least sure for the lowest branches, and can make a real mode imaginary. At ζ = 0 the longitudinal modes have their shift for that direction.", "Wavevectors q are in the reciprocal axes of the conventional cell. After ≡ comes the shortest equivalent one.", "The remaining notes are on the crystal's structure and ground state.", "r²SCAN+rVV10 puts Cu's and Ag's filled d levels too high, so such a compound's gap is typically 0.6 to 1.1 eV too narrow, and can close."], "values": {"has_imaginary_modes": false, "highest_frequency_cm-1": 214, "optical_frequencies_at_gamma_cm-1": [48, 49, 54, 60, 62, 70, 72, 77, 81, 82, 84, 89, 93, 102, 115, 119, 126, 130, 130, 138, 145, 150, 160, 165, 165, 167, 171, 173, 180, 181, 183, 185, 196], "highest_longitudinal_frequency_at_gamma_cm-1": 214, "frequencies_at_zone_boundary_cm-1": {"q = (0, 0, 1/2)": [26, 26, 32, 32, 53, 53, 62, 62, 68, 68, 81, 81, 89, 89, 98, 98, 104, 104, 117, 117, 128, 128, 138, 138, 162, 162, 169, 169, 172, 172, 178, 178, 185, 185, 205, 205], "q = (1, 0, 0) ≡ (0, 1, 0)": [28, 45, 47, 51, 51, 54, 59, 60, 64, 70, 71, 75, 80, 86, 90, 93, 98, 112, 115, 128, 128, 130, 141, 152, 152, 161, 162, 166, 167, 172, 174, 175, 183, 185, 196, 214], "q = (1, 0, 1/2) ≡ (0, 1, 1/2)": [43, 43, 50, 50, 55, 55, 58, 58, 65, 65, 78, 78, 83, 83, 89, 89, 110, 110, 113, 113, 129, 129, 138, 138, 160, 160, 167, 167, 173, 173, 174, 174, 191, 191, 204, 204], "q = (1/2, 1/2, 0)": [51, 52, 54, 57, 63, 66, 68, 68, 76, 81, 83, 92, 93, 99, 109, 113, 116, 119, 122, 128, 134, 135, 143, 147, 147, 161, 164, 166, 169, 170, 174, 176, 179, 186, 187, 192], "q = (1/2, 1/2, 1/2)": [52, 52, 56, 56, 64, 64, 67, 67, 82, 82, 90, 90, 100, 100, 110, 110, 116, 116, 123, 123, 134, 134, 137, 137, 157, 157, 169, 169, 171, 171, 175, 175, 180, 180, 191, 191]}, "dispersion_cm-1": {"(ζ, 0, 0)": {"ζ = 0": [0, 0, 0, 48, 49, 54, 60, 62, 70, 72, 77, 81, 82, 85, 89, 93, 102, 115, 119, 126, 130, 138, 145, 150, 160, 165, 165, 166, 167, 171, 180, 181, 183, 185, 196, 206], "ζ = 1/2": [52, 53, 56, 57, 59, 66, 67, 68, 76, 80, 85, 91, 93, 100, 107, 113, 116, 122, 122, 128, 134, 135, 143, 147, 147, 161, 164, 165, 169, 169, 174, 176, 179, 186, 187, 192], "ζ = 1": [28, 45, 47, 51, 51, 54, 59, 60, 64, 70, 71, 75, 80, 86, 90, 93, 98, 112, 115, 128, 128, 130, 141, 152, 152, 161, 162, 166, 167, 172, 174, 175, 183, 185, 196, 214]}, "(0, ζ, 0)": {"ζ = 0": [0, 0, 0, 48, 49, 54, 60, 62, 70, 72, 77, 81, 82, 84, 89, 93, 115, 119, 125, 126, 129, 129, 138, 145, 150, 160, 165, 167, 167, 171, 173, 180, 181, 185, 193, 214], "ζ = 1/2": [18, 29, 40, 47, 49, 54, 60, 60, 62, 71, 76, 76, 82, 85, 90, 90, 113, 115, 117, 127, 129, 130, 140, 148, 151, 161, 163, 166, 167, 172, 173, 177, 181, 190, 192, 214], "ζ = 1": [28, 45, 47, 51, 51, 54, 59, 60, 64, 70, 71, 75, 80, 86, 90, 93, 98, 112, 115, 128, 128, 130, 141, 152, 152, 161, 162, 166, 167, 172, 174, 175, 183, 185, 196, 214]}, "(0, 0, ζ)": {"ζ = 0": [0, 0, 0, 48, 50, 54, 60, 62, 70, 72, 77, 82, 82, 84, 93, 95, 102, 115, 119, 126, 129, 129, 138, 145, 160, 163, 165, 167, 171, 173, 180, 181, 183, 185, 196, 212], "ζ = 1/4*": [12, 17, 30, 41, 43, 61, 61, 62, 65, 70, 78, 83, 85, 87, 93, 96, 101, 116, 118, 123, 127, 129, 135, 143, 161, 164, 165, 169, 171, 172, 179, 180, 184, 185, 199, 210], "ζ = 1/2": [26, 26, 32, 32, 53, 53, 62, 62, 68, 68, 81, 81, 89, 89, 98, 98, 104, 104, 117, 117, 128, 128, 138, 138, 162, 162, 169, 169, 172, 172, 178, 178, 185, 185, 205, 205]}}, "density_of_states": {"bin_width_cm-1": 20, "percent_of_modes": [0, 2, 13, 12, 15, 8, 12, 7, 20, 8, 1]}, "mean_frequency_cm-1": 118, "mean_frequency_by_element_cm-1": {"Ag": 93, "Ba": 80, "Y": 132, "Se": 135}, "debye_temperature_of_the_mean_frequency_K": 227, "widest_gap_cm-1": 0, "zero_point_energy_meV_per_atom": 22.0, "vibrational_free_energy_meV_per_atom": {"50 K": 21, "100 K": 15, "200 K": -12, "298 K": -50, "600 K": -211, "1000 K": -484}, "vibrational_entropy_J_per_K_mol_atoms": {"50 K": 6.5, "100 K": 17.3, "200 K": 32.4, "298 K": 41.8, "600 K": 59.0, "1000 K": 71.7}, "isochoric_heat_capacity_J_per_K_mol_atoms": {"50 K": 11.3, "100 K": 19.4, "200 K": 23.3, "298 K": 24.2, "600 K": 24.7, "1000 K": 24.9}, "isochoric_specific_heat_at_298_K_J_per_g_K": 0.254, "mean_on_site_force_constant_N_per_m": {"Ag": 70, "Ba": 59, "Y": 101, "Se": 93}, "rms_displacement_along_one_axis_at_298_K_Å": {"Ag": 0.122, "Ba": 0.114, "Y": 0.094, "Se": 0.099}, "rms_displacement_along_one_axis_at_0_K_Å": {"Ag": 0.046, "Ba": 0.042, "Y": 0.041, "Se": 0.043}, "rms_displacement_by_axis_at_298_K_Å": {"Ag": {"a": 0.127, "b": 0.124, "c": 0.115}, "Ba": {"a": 0.094, "b": 0.105, "c": 0.137}, "Y": {"a": 0.092, "b": 0.102, "c": 0.089}, "Se": {"a": 0.097, "b": 0.101, "c": 0.099}}}, "structure": {"cell": {"a": 4.253, "b": 14.098, "c": 10.678}, "sites": [["Ag", "4c", 0, 0.4682, 0.25], ["Ba", "4c", 0, 0.7503, 0.25], ["Y", "4a", 0, 0, 0], ["Se", "4c", 0, 0.0787, 0.25], ["Se", "8f", 0, 0.3629, 0.0494]], "relaxed_in": "r²SCAN+rVV10", "starting_structure": "a measured one from the Crystallography Open Database"}, "ground_state": {"method": "r²SCAN+rVV10", "program": "dft", "energy_above_hull_meV_per_atom": 0, "magnetic_order": "none"}, "notes_on_the_results": {"notes": ["The zone's boundary is listed only where a wave doubles the cell. The softest mode there has 40% of its kinetic energy on Se, 28% on Ba, 18% on Ag and 14% on Y, and moves the atoms mostly along b.", "The spectrum has no gap wider than 6 cm⁻¹."]}, "run_times": {"this_property": ["r²SCAN+rVV10 single point (12 atoms, 96 k-points): 32 s on 4 vCPUs (AMD EPYC).", "r²SCAN+rVV10 single point, 56 runs: from 14 s (12 atoms, 96 k-points) to 51 s (24 atoms, 48 k-points) on 16 vCPUs (AMD EPYC), summing to 33 min.", "r²SCAN+rVV10 single point, 59 runs (48 atoms, 24 k-points): 59 s to 1.8 min each on 16 vCPUs, summing to 69 min.", "r²SCAN DFPT permittivity and Born charges with their ground state (12 atoms, 81 k-points, further k-points of its own for the field's response): 58 s on 16 vCPUs (AMD EPYC).", "phonopy, phonon spectrum and thermal properties from given force constants (12 atoms): 3 s on 4 vCPUs (AMD EPYC).", "phonopy, phonon density of states from given force constants (12 atoms): 2 s on 4 vCPUs (AMD EPYC).", "phonopy, phonon dispersion from given force constants (12 atoms): 2 s on 4 vCPUs (AMD EPYC).", "Together these used 28 vCPU-hours."]}}